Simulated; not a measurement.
{"material": "amorphous Zr₇₄Hf₂₀Si₆ oxide", "family": "amorphous high-κ oxides", "design": {"base": "Zr", "second": "Si", "second_percent": 6, "third": "Hf", "third_percent": 20, "fourth": null, "fourth_percent": 0, "nitrogen": 0}, "nominal_atomic_percent": {"Hf": 6.67, "O": 66.67, "Si": 2.0, "Zr": 24.67}, "method": "One cell of this glass, which learned potentials quenched from the melt and DFT then relaxed. One cell's values scatter about the glass's. Springs kept the hot anions from pairing. So fast a quench leaves more disorder than a real glass has, and the composition may really crystallise or unmix. VASP then calculated the cells in r²SCAN+rVV10 at one k-point, without spin. A cell counts as relaxed if no force is over 0.15 eV/Å. A learned potential proposes how the ions follow a strain or a field, and directions in which it slides are pinned. That can leave one cell's modulus a fifth too high. The moduli are Voigt's averages, an upper bound. Neighbours are counted within 1.32 times the cation's usual distance to its three nearest anions, and their means are over the cations. The mean bond length averages each kind of bond's median. The formation energy is from the elements' crystals and molecules, whose runs had their own cutoff and k-meshes, with no correction. The electrons' responses are plain r²SCAN's. The spectrum is of independent electrons on a finer mesh, with the empty bands raised by HSE06's shift. Tauc's line is fitted where α is 30,000 to 200,000 per cm, and no gap is given where it ends well below the cells' lowest transitions. The index is at 633 nm, from ε∞ in a finite field, with that spectrum's dispersion.", "check_against_measurements": {"summary": "Against measurements on dense films and bulk glasses of oxides and oxynitrides, this method's mean error, and its root-mean-square error in a change, were: density 1% low and 5% (45 cases); Young's modulus 18% low and 21% (29 cases); index 1% high and 3% (34 cases); dielectric constant κ 3% low and 37% (76 cases); Tauc gap 13% low and 23% (31 cases, and 1 with no value). Over amorphous materials of all sorts, they were 1% high and 2% for 50 bond lengths, and 1% high and 13% for 53 coordination numbers. No formation energy or thermal conductivity was compared.", "properties": {"density": {"bar": "met", "least_change_taken_as_resolved": "12%"}, "Young's modulus": {"bar": "missed, with an error in a change of 21% (23% among films), against a bar of 11% and 64% for predicting no change", "least_change_taken_as_resolved": "26%"}, "refractive index": {"bar": "missed, with an error in a change of 4.1% among films, against a bar of 3.5% and 19% for predicting no change", "least_change_taken_as_resolved": "7%"}, "dielectric constant κ": {"bar": "missed, with an error in a change of 37% (45% among films), against a bar of 15% and 90% for predicting no change", "least_change_taken_as_resolved": "57%"}, "Tauc gap": {"bar": "missed, with an error in a change of 23%, against a bar of 9% and 39% for predicting no change", "least_change_taken_as_resolved": "26%"}, "mean bond length": {"bar": "missed, with an error in a change of 2.7% among films, against a bar of 2% and 22% for predicting no change", "least_change_taken_as_resolved": "4%"}, "mean coordination number": {"bar": "missed, with an error in a change of 13% (15% among films), against a bar of 10% and 69% for predicting no change", "least_change_taken_as_resolved": "17%"}}}, "known_limit": "In the comparison with measurements, five of nine films with much La or Zr had a calculated κ of 1.6 to 1.8 times the measured one, though two of LaLuO₃ had a third too little. So a rise in κ that comes from adding either may not be real.", "atoms_in_the_cell": {"Hf": 6, "O": 66, "Si": 2, "Zr": 25}, "density_g_per_cm3": 6.074, "youngs_modulus_gpa": 138.377, "mean_coordination": 6.485, "mean_bond_length_angstrom": 2.116, "formation_energy_ev_per_atom": -3.618, "static_dielectric_constant": 21.305, "refractive_index": 2.144, "tauc_gap_ev": 5.113, "bulk_modulus_gpa": 139.682, "shear_modulus_gpa": 51.831, "electronic_dielectric_constant": 4.447, "hse06_gap_between_levels_at_gamma_ev": 5.052, "failures": [], "structure_from_the_learned_potential": {"cubic_cell_side_angstrom": 10.704, "positions_angstrom": {"Hf": [[8.565, 1.881, 8.71], [1.028, 4.753, 9.436], [2.15, 1.956, 0.82], [6.973, 9.107, 7.619], [2.664, 9.92, 5.871], [1.345, 9.565, 10.396]], "O": [[2.741, 5.634, 8.531], [1.838, 3.823, 4.586], [0.727, 0.252, 1.271], [0.167, 5.945, 4.425], [9.081, 0.496, 2.508], [3.813, 1.876, 8.016], [6.32, 10.367, 6.274], [4.902, 8.059, 1.856], [7.328, 4.703, 10.667], [6.545, 1.749, 9.347], [6.396, 2.08, 1.731], [1.971, 2.966, 9.675], [2.203, 6.307, 2.707], [8.382, 10.62, 8.218], [1.71, 3.566, 7.371], [7.58, 2.187, 4.846], [10.602, 8.306, 2.958], [8.694, 2.074, 0.043], [1.872, 5.42, 0.425], [10.655, 0.515, 9.427], [0.659, 1.492, 3.911], [2.435, 6.388, 5.91], [4.839, 5.597, 4.168], [6.099, 10.472, 3.02], [2.453, 8.775, 1.4], [0.27, 8.558, 8.701], [1.677, 10.245, 7.707], [2.645, 3.237, 2.339], [4.777, 2.472, 4.68], [5.114, 4.417, 9.409], [0.408, 3.25, 1.042], [7.377, 7.502, 1.222], [5.018, 7.091, 10.104], [5.017, 10.518, 0.79], [9.735, 4.16, 6.121], [0.985, 8.566, 6.042], [7.431, 10.33, 0.692], [9.93, 3.647, 9.2], [6.043, 7.791, 4.551], [3.495, 8.199, 4.367], [3.632, 8.489, 6.989], [10.239, 1.57, 7.115], [9.896, 3.474, 3.62], [5.993, 7.258, 7.345], [4.074, 0.079, 4.632], [8.256, 5.646, 8.071], [5.669, 9.736, 9.066], [2.607, 0.418, 10.028], [4.939, 4.796, 6.626], [7.526, 5.117, 5.674], [1.844, 9.77, 3.924], [9.968, 8.891, 0.326], [7.522, 7.808, 9.399], [0.329, 6.08, 7.83], [7.039, 4.677, 3.142], [7.685, 3.152, 7.436], [8.869, 8.395, 7.127], [9.718, 10.596, 5.214], [3.09, 0.835, 2.367], [9.813, 5.367, 2.023], [4.177, 2.379, 0.186], [4.822, 5.391, 1.457], [8.319, 6.982, 3.402], [2.206, 1.233, 6.012], [9.972, 6.024, 10.379], [2.465, 7.952, 9.792]], "Si": [[6.339, 0.494, 1.571], [8.356, 4.504, 6.945]], "Zr": [[9.434, 0.266, 0.57], [9.456, 7.235, 8.815], [3.267, 6.829, 0.811], [1.059, 4.935, 6.039], [4.815, 0.91, 9.531], [9.363, 7.335, 1.621], [2.72, 1.938, 4.117], [6.081, 8.674, 0.136], [4.65, 7.021, 5.712], [8.929, 5.175, 4.048], [2.0, 7.558, 7.822], [1.509, 7.585, 4.128], [6.236, 6.706, 2.897], [9.659, 2.024, 5.063], [5.916, 4.096, 4.805], [10.661, 10.364, 3.356], [10.198, 10.02, 7.226], [9.24, 4.037, 0.391], [6.068, 0.795, 4.753], [3.789, 3.929, 7.993], [3.794, 9.675, 2.764], [1.595, 1.543, 8.123], [6.294, 6.033, 8.969], [1.116, 4.515, 2.623], [5.61, 3.742, 0.687]]}}, "structure_relaxed_by_dft": {"cubic_cell_side_angstrom": 10.686, "positions_angstrom": {"Hf": [[8.527, 1.883, 8.683], [1.006, 4.746, 9.425], [2.149, 1.954, 0.814], [6.968, 9.089, 7.614], [2.666, 9.904, 5.86], [1.349, 9.545, 10.372]], "O": [[2.733, 5.616, 8.522], [1.839, 3.821, 4.573], [0.714, 0.234, 1.258], [0.17, 5.943, 4.412], [9.05, 0.489, 2.483], [3.797, 1.862, 7.999], [6.314, 10.368, 6.287], [4.885, 8.042, 1.857], [7.316, 4.691, 10.662], [6.527, 1.743, 9.322], [6.385, 2.078, 1.742], [1.968, 2.963, 9.65], [2.209, 6.299, 2.704], [8.381, 10.585, 8.23], [1.701, 3.561, 7.352], [7.582, 2.182, 4.835], [10.586, 8.299, 2.934], [8.674, 2.057, 0.036], [1.873, 5.384, 0.442], [10.662, 0.504, 9.407], [0.659, 1.498, 3.89], [2.441, 6.38, 5.902], [4.817, 5.596, 4.166], [6.108, 10.44, 3.02], [2.442, 8.761, 1.401], [0.282, 8.551, 8.675], [1.705, 10.21, 7.706], [2.651, 3.239, 2.323], [4.768, 2.476, 4.687], [5.107, 4.403, 9.41], [0.405, 3.236, 1.024], [7.359, 7.483, 1.218], [5.002, 7.072, 10.079], [5.009, 10.499, 0.803], [9.72, 4.152, 6.112], [0.994, 8.551, 6.038], [7.419, 10.304, 0.676], [9.894, 3.63, 9.168], [6.032, 7.794, 4.544], [3.481, 8.202, 4.374], [3.64, 8.478, 6.987], [10.206, 1.561, 7.105], [9.89, 3.477, 3.603], [5.991, 7.256, 7.328], [4.071, 0.083, 4.621], [8.248, 5.641, 8.07], [5.648, 9.711, 9.05], [2.609, 0.412, 10.021], [4.95, 4.807, 6.649], [7.516, 5.128, 5.666], [1.838, 9.76, 3.919], [9.94, 8.845, 0.277], [7.503, 7.802, 9.384], [0.328, 6.074, 7.817], [7.022, 4.665, 3.137], [7.65, 3.155, 7.412], [8.863, 8.367, 7.112], [9.723, 10.578, 5.199], [3.069, 0.836, 2.361], [9.781, 5.355, 2.016], [4.165, 2.372, 0.188], [4.814, 5.393, 1.463], [8.309, 6.982, 3.404], [2.186, 1.229, 6.0], [9.984, 5.991, 10.353], [2.446, 7.913, 9.786]], "Si": [[6.343, 0.489, 1.574], [8.343, 4.504, 6.937]], "Zr": [[9.414, 0.248, 0.54], [9.445, 7.238, 8.816], [3.258, 6.814, 0.812], [1.056, 4.936, 6.031], [4.792, 0.895, 9.515], [9.344, 7.325, 1.615], [2.714, 1.948, 4.112], [6.061, 8.652, 0.134], [4.641, 7.016, 5.708], [8.908, 5.174, 4.038], [2.004, 7.55, 7.809], [1.506, 7.581, 4.112], [6.221, 6.706, 2.894], [9.649, 2.03, 5.054], [5.901, 4.101, 4.81], [10.644, 10.358, 3.33], [10.189, 9.99, 7.197], [9.215, 4.016, 0.398], [6.056, 0.792, 4.748], [3.778, 3.916, 7.995], [3.786, 9.668, 2.754], [1.577, 1.537, 8.103], [6.274, 6.01, 8.94], [1.12, 4.518, 2.606], [5.595, 3.741, 0.705]]}}, "run_times": ["melt and quench on the learned potential PET-MAD-S 1.6 (with VASP's single points, to correct its pressure), 6 runs (99 to 102 atoms): 6,125 to 12,467 s each on 4 vCPUs (AMD EPYC, Intel Xeon).", "r²SCAN+rVV10 relaxation in VASP, 6 runs (99 to 102 atoms): 270 to 744 s each on 16 vCPUs (AMD EPYC, Intel Xeon).", "r²SCAN response to a field in VASP, 4 runs (99 to 102 atoms): 1,592 to 3,982 s each on 16 vCPUs (AMD EPYC, Intel Xeon).", "r²SCAN+rVV10 force constants in VASP, 4 runs (99 to 102 atoms): 580 to 744 s each on 16 vCPUs (AMD EPYC, Intel Xeon).", "r²SCAN+rVV10 elastic constants in VASP, 6 runs (99 to 102 atoms): 766 to 1,335 s each on 16 vCPUs (AMD EPYC, Intel Xeon).", "HSE06 levels in VASP, 4 runs (99 to 102 atoms): 203 to 303 s each on 16 vCPUs (AMD EPYC, Intel Xeon).", "r²SCAN optical spectrum in VASP, 4 runs (99 to 102 atoms): 577 to 1,104 s each on 16 vCPUs (AMD EPYC)."]}